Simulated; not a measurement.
{"formula": "Al2Se3", "space_group": "Cc", "property": "quasiparticle band gap", "method": {"name": "G₀W₀ from r²SCAN, without phonons or spin–orbit coupling, but for the values that name the coupling", "program": "dft", "known_error": "In our tests on 44 semiconductors without heavy atoms, none an oxide, G₀W₀ from r²SCAN missed the measured band gap by 0.15 eV on average, and was more often too wide."}, "notes": ["For the gap with spin–orbit coupling, each band edge is moved as the coupling moves it in r²SCAN.", "Excitons absorb light below this gap: by some tens of meV in a covalent semiconductor, by up to several tenths of an eV in an oxide, and by 1 to 4 eV where molecular ions or separate groups, such as NO₂⁻ or VO₄³⁻, hold them.", "The DFT code gives the quasiparticle levels, and our own scripts extrapolate them in plane waves and k-points and interpolate them onto a denser mesh of k-points.", "Coordinates of k are in the reciprocal axes of the conventional cell."], "structure": {"cell": {"a": 11.824, "b": 6.78, "c": 7.392, "beta": 121.09}, "sites": [["Al", "4a", 0, 0.0657, 0], ["Al", "4a", 0.1589, 0.4035, 0.4879], ["Se", "4a", 0.0292, 0.4139, 0.1035], ["Se", "4a", 0.2021, 0.0889, 0.6288], ["Se", "4a", 0.3628, 0.4112, 0.1152]], "relaxed_in": "r²SCAN", "starting_structure": "a measured one from the Crystallography Open Database"}, "values": {"band_gap_eV": 3.55, "gap_type": "indirect, but nearly direct", "valence_top_at": "near k = (0, 0.23, 0)", "conduction_bottom_at": "Γ", "least_direct_gap_eV": 3.57, "least_direct_gap_at": "Γ", "numerical_error_eV": 0.06, "quasiparticle_weight_at_valence_top": 0.78, "quasiparticle_weight_at_conduction_bottom": 0.81, "gap_between_the_same_states_in_r²SCAN_eV": 2.52, "gap_between_the_same_states_with_bare_exchange_eV": 8.8, "band_gap_with_spin_orbit_eV": 3.55, "gap_type_with_spin_orbit": "direct, or nearly so", "valence_top_with_spin_orbit_at": "Γ", "least_direct_gap_with_spin_orbit_eV": 3.55}, "measured": ["The measured band gap is 3.1 eV, at about 300 K, taken here to be of the form with space group Cc (quoted by Woods-Robinson et al., arXiv:1910.08153, 2019).", "A measured gap includes the effects of vibrations and of spin–orbit coupling, which usually narrow it, and an optical one is lower again by the exciton's binding. Where the gap is indirect, a value that isn't said to be direct or indirect may be the lowest direct gap.", "Measured: band gap 3.1 eV (α, monoclinic).", "Measured: band gap 3.1 eV."], "ground_state": {"method": "r²SCAN", "program": "dft", "energy_above_hull_meV_per_atom": 0, "band_gap_eV": 2.52, "magnetic_order": "none"}, "notes_on_the_results": {"notes": ["At their nearest, the two edges' k-points lie 0.21 Å⁻¹ apart.", "On 32 k-points, with the screening and the empty bands cut off at 100 eV, G₀W₀'s gap is an unconverged 3.51 eV. Extrapolating the mesh, from 8 and 32 points, changes that by +0.01 eV. Extrapolating the basis, by runs with harder PAW files and cutoffs of up to 260 eV on a coarser mesh, and by a remainder that is fitted to higher cutoffs in small cells, changes it by +0.03 eV. An edge lies between the mesh's points, where the correction is interpolated. The numerical error is about ±0.06 eV, mostly from the basis.", "Spin–orbit coupling changes r²SCAN's gap by under 0.02 eV."]}, "run_times": {"this_property": ["G₀W₀@r²SCAN quasiparticle energies with their ground state, 4 runs (10 atoms): from 15 s (4 k-points, 630 bands, 100 eV screening cutoff) to 62 s (4 k-points, 1,291 bands, 165 eV screening cutoff) on 4 vCPUs (Intel Xeon), summing to 2.5 min.", "G₀W₀@r²SCAN quasiparticle energies with their ground state, 2 runs (10 atoms): 30 s (32 k-points, 630 bands, 100 eV screening cutoff) and 45 s (4 k-points, 2,485 bands, 260 eV screening cutoff) on 16 vCPUs (AMD EPYC).", "r²SCAN single point with band energies, 2 runs (10 atoms, 36 k-points): 7 s (bands at 8 k-points) and 10 s (bands at 2 k-points) on 4 vCPUs (Intel Xeon 6975P-C).", "r²SCAN+SOC single point with band energies (10 atoms, 36 k-points, with a search for the band edges over many further k-points): 18 s on 16 vCPUs (AMD EPYC).", "Together these used 36 vCPU-minutes."]}}